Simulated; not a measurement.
{"formula": "C17H15CdNO6", "space_group": "C2/c", "property": "point defect", "of": {"defect": "Cl on O's site", "site": ["O", "8f", 0.1619, 0.4363, 0.3128]}, "method": {"name": "r²SCAN+rVV10 supercell at one k-point, searched from several starting structures in PBEsol, corrected for its size, and set against HSE06's band edges", "program": "VASP 6.6.1, with our DFT code for the band edges and the permittivity, and pydefect 0.10.1 for the correction"}, "notes": ["Only the nearest neighbours are listed, so longer bonds may be left out.", "The remaining notes are on the crystal's structure and ground state.", "The gap in r²SCAN+rVV10 is typically 20 to 30% too narrow, by our tests."], "caution": "Some of these results are doubtful; see the notes after them.", "values": {"stable_charges": null, "transition_levels": null, "formation_energy_with_fermi_level_at_valence_band_top_eV": null, "formation_energy_with_fermi_level_in_mid_gap_eV": null}, "structure": {"cell": {"a": 10.053, "b": 20.693, "c": 7.569, "beta": 107.81}, "sites": [["N", "4e", 0, 0.2457, 0.25], ["H", "4e", 0, 0.8518, 0.25], ["H", "8f", 0.0226, 0.256, 0.5958], ["H", "8f", 0.0243, 0.453, 0.5953], ["H", "8f", 0.1355, 0.4135, 0.9135], ["H", "8f", 0.1364, 0.2963, 0.9134], ["H", "8f", 0.2048, 0.0295, 0.2151], ["H", "8f", 0.2142, 0.2413, 0.3188], ["H", "8f", 0.2253, 0.1223, 0.3326], ["Cd", "4e", 0, 0.3556, 0.25], ["C", "4e", 0, 0.0396, 0.25], ["C", "4e", 0, 0.1105, 0.25], ["C", "4e", 0, 0.9041, 0.25], ["C", "8f", 0.0213, 0.4118, 0.8545], ["C", "8f", 0.0222, 0.2976, 0.8542], ["C", "8f", 0.1146, 0.0051, 0.2326], ["C", "8f", 0.1157, 0.0621, 0.7342], ["C", "8f", 0.12, 0.2124, 0.2893], ["C", "8f", 0.1244, 0.1458, 0.2925], ["C", "8f", 0.2428, 0.0969, 0.7223], ["O", "8f", 0.0298, 0.3545, 0.5799], ["O", "8f", 0.1619, 0.4363, 0.3128], ["O", "8f", 0.2464, 0.3433, 0.2469]], "relaxed_in": "r²SCAN+rVV10", "starting_structure": "a measured one from the Crystallography Open Database"}, "ground_state": {"method": "r²SCAN+rVV10", "program": "our DFT code", "energy_above_hull_meV_per_atom": 193, "magnetic_order": "none"}, "notes_on_the_results": {"notes": ["Charges from +1 to −1 were calculated, in a supercell of 160 atoms whose images lie 10.1 Å apart. There, at one mean-value k-point, away from Γ, VASP relaxed twelve defect structures with PBEsol, and then, with r²SCAN+rVV10, the best at each charge that the defect held. A relaxation stops, often at its first step in the second functional, once it is predicted to gain under 4 meV more in the first or 8 meV in the second, and that gain is counted. One that runs out of steps may have up to 50 meV left. The size correction (after Kumagai and Oba) uses a static permittivity of 3.2 to 4.3 by axis. Of three sites it is on the one that is lowest at a charge of +1, by 0.04 and 1.05 eV in PBEsol. Its other charges were started only there, and on another site its levels may differ.", "The band edges are HSE06's, by our DFT code, 4.3 eV apart. Aligned by the mean electrostatic potential, HSE06's valence-band top lies 0.53 eV below r²SCAN+rVV10's, and its conduction-band bottom 0.39 eV above r²SCAN+rVV10's, whose gap is 3.35 eV with the supercell's settings. Unless it is said below, a deep level stays put while those edges move, so its depth changes by that edge's shift.", "The defect's levels aren't settled, since at a charge of −1 a run didn't finish or didn't settle.", "The study goes on without counting those runs of the defect, so none of the numbers below is settled. As the Fermi level rises through the gap, the defect's charge goes from +1 to 0. (+1/0) lies 2.50 eV above the valence-band top and 1.77 eV below the conduction-band bottom. A missing state could only deepen the donor level.", "At a charge of +1, it has 1 C at 1.79 Å, where O had 1 C at 1.27 Å, and lies 0.6 Å off the site. At a charge of 0, with one unpaired electron and 70% of the atoms' spin on four C and one O, it has 1 C at 1.83 Å, where O had 1 C at 1.27 Å, and lies 0.6 Å off the site.", "Formation energy, not settled: 2.41 eV with the Fermi level in mid-gap (0.27 eV at the valence-band top and 2.77 eV at the conduction-band bottom), with chemical potentials, counted from the elements at 0 K, of −2.44 eV for Cl and −2.56 eV for O, in equilibrium with elemental C, solid CH₄ from the Materials Project, solid H₂O from the Materials Project, solid Cd(OH)₂ from the Materials Project, solid NH₃·H₂O and solid Cd(NH₃)₂Cl₂ from the Materials Project. By these energies the crystal can't form from H₂, N₂ and O₂ at 1000 K and 1 bar (−0.71 eV for H, −1.03 eV for N and −1.10 eV for O), so, of the growths that its competing phases allow, the one that needs the least of those gases is taken, whether or not it is the best. These energies put the crystal 193 meV per atom above its competing phases of other formulas, so it is taken as level with them, which narrows the chemical potentials' range or fixes them.", "At a charge of 0 the defect can capture a hole from the valence-band top, which frees 2.50 eV. Its luminescence isn't settled, since its levels aren't, so these numbers are only for information. The atoms then move, by 4.6 amu^½ Å in mass-weighted distance, and give 0.40 eV to phonons, so the emission peaks at 2.10 eV. Of that relaxation, 0.11 eV is the correction for the cell's size, mostly for the ions' polarisation beyond it. The motion and its forces are only those within the cell. By the forces that set off that motion, the phonons' mean energy is 122 meV, and so the Huang–Rhys factor is 3.2. That makes the band 0.52 eV wide at half its height in the cold, and 0.52 eV at 300 K. The two states' parabolas cross 2.8 eV up, which is the classical barrier to capture without light. Any error in HSE06's gap passes into these energies.", "At a charge of −1 at least one starting structure didn't settle, or rearranged the whole cell, and is left out. At a charge of −1 the extra electrons spread widely from each of the search's usual starting structures that settled in PBEsol, whose conduction band lies too low. A DX centre isn't ruled out."], "on_the_method": {"known_error": "Twenty donors' levels were 0.15 eV from measured ones on average, but the seven deeper than 0.1 eV were 0.4 off and the worst 1.4; formation energies were 0.5 eV off for Schottky and Frenkel pairs, nearly all in halides, and a like calculation of neutral oxygen vacancies was 0.8 eV off."}}, "run_times": {"this_property": ["Our DFT code, r²SCAN single point, 2 runs (80 atoms): 12 s (20 k-points) and 19 s (60 k-points) on 16 vCPUs (AMD EPYC).", "Our DFT code, r²SCAN single point with band energies, 4 runs (80 atoms): from 16 s (24 k-points, bands at 4 k-points) to 34 s (20 k-points, bands at 46 k-points) on 16 vCPUs, summing to 98 s.", "Our DFT code, HSE06 single point with band energies (80 atoms, 9 k-points, bands at 2 k-points): 3.3 min on 32 vCPUs (Intel Xeon).", "Our DFT code, r²SCAN DFPT Γ-point phonons, permittivity and Born charges with their ground state (80 atoms, 20 k-points, further k-points of its own for the field's response): 5.7 min on 16 vCPUs (Intel Xeon).", "pydefect, finite-size charge corrections, 10 runs: 2 to 3 s each on 4 vCPUs (AMD EPYC), summing to 23 s.", "Its runs, timed or not, include those on the perfect crystal, and any on an element, but not those behind its hull of competing phases."]}}